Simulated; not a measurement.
{"formula": "C4H9Li2MoNO9", "space_group": "C2/m", "property": "band gap", "method": {"name": "HSE06, without phonons or spin–orbit coupling, but for the values that name the coupling", "program": "dft"}, "notes": ["HSE06's band edges were sought on its k-mesh, at points where the ground state's bands lie at or near their edges, and where its own levels pointed to a narrower gap. So a place that symmetry doesn't fix is usually taken from those bands, and is only rough.", "Coordinates of k are in the reciprocal axes of the conventional cell."], "structure": {"cell": {"a": 12.812, "b": 14.209, "c": 5.093, "beta": 96.19}, "sites": [["Li", "4g", 0, 0.0993, 0], ["Li", "4h", 0, 0.217, 0.5], ["Mo", "4i", 0.1475, 0, 0.5429], ["C", "8j", 0.1524, 0.4129, 0.6642], ["C", "8j", 0.1569, 0.3724, 0.3907], ["O", "4i", 0.0962, 0, 0.8489], ["O", "8j", 0.0935, 0.2073, 0.8594], ["O", "8j", 0.0956, 0.0975, 0.3682], ["O", "8j", 0.0932, 0.3104, 0.3095], ["O", "8j", 0.2302, 0.4031, 0.2623], ["N", "4i", 0.2867, 0, 0.2934], ["H", "4i", 0.2498, 0, 0.1054], ["H", "8j", 0.071, 0.4209, 0.7065], ["H", "8j", 0.0997, 0.2474, 1.018], ["H", "8j", 0.161, 0.1771, 0.8516], ["H", "8j", 0.1873, 0.3599, 0.8018]], "relaxed_in": "r²SCAN+U+rVV10 (U = 2.7 eV on Mo)", "starting_structure": "a measured one from the Crystallography Open Database"}, "values": {"band_gap_eV": 5.18, "gap_type": "indirect, but nearly direct", "valence_top_at": "zone-boundary point k = (0, 1, 0)", "conduction_bottom_at": "Γ", "least_direct_gap_eV": 5.19, "least_direct_gap_at": "near k = (0, 0.45, 0)", "band_gap_with_spin_orbit_eV": 5.18}, "ground_state": {"method": "r²SCAN+U+rVV10", "program": "dft", "energy_above_hull_meV_per_atom": 104, "band_gap_eV": 4.13, "magnetic_order": "none"}, "notes_on_the_results": {"notes": ["Spin–orbit coupling doesn't change the gap in r²SCAN on this structure, and so is taken not to change HSE06's."], "on_the_method": {"known_error": "In our tests on 35 oxides of early transition metals to which it gave over 4 eV, HSE06's gap was always wider than the measured one, mostly an edge of absorption, by 1.0 eV on average."}}, "run_times": {"this_property": ["HSE06 single point with band energies (52 atoms, 12 k-points, bands at 5 k-points): 18 s on 16 vCPUs (AMD EPYC).", "r²SCAN single point, 2 runs (52 atoms): 5 s (24 k-points) and 19 s (90 k-points) on 16 vCPUs.", "r²SCAN single point with band energies, 2 runs (52 atoms, 24 k-points): 8 s (bands at 31 k-points) and 26 s (bands at 79 k-points) on 16 vCPUs.", "r²SCAN+SOC single point with band energies (52 atoms, 24 k-points, with a search for the band edges over many further k-points): 42 s on 16 vCPUs (Intel Xeon).", "Together these used 31 vCPU-minutes.", "Of these, the runs added for a hybrid functional (methods run: HSE06) used 4.8 vCPU-minutes.", "Of these, the runs added for a study of the band edges with spin–orbit coupling (methods run: r²SCAN, r²SCAN+SOC) used 27 vCPU-minutes.", "A calculation may also rest on runs that weren't added for it."]}}